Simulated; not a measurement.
{"formula": "Sr3Ga4O9", "space_group": "P-1", "property": "point defect", "of": {"defect": "Ga on Sr's site", "site": ["Sr", "2i", 0.3132, 0.2148, 0.4605]}, "method": {"name": "r²SCAN supercell at one k-point, searched from several starting structures in PBEsol, relaxed in VASP, given its energies by single points in our DFT code, corrected for its size, and set against HSE06's band edges, with VASP's changes of energy in a larger supercell of 256 atoms", "program": "VASP 6.6.1 for the supercells' structures, with our DFT code for their energies, our DFT code for the band edges and the permittivity, and pydefect 0.10.1 for the correction", "known_error": "This sort of defect wasn't checked systematically, but donors' levels deeper than 0.1 eV were 0.4 eV from measured ones on average, and anion vacancies' 0.6 eV; formation energies were 0.5 eV off for Schottky and Frenkel pairs, nearly all in halides, and a like calculation of neutral oxygen vacancies was 0.8 eV off; those tests had no larger supercell. All those tests but the oxygen vacancies' had VASP's energies for the supercells, and not our DFT code's. The cells weren't relaxed again in our DFT code, which would usually change the energies only slightly."}, "notes": ["Only the nearest neighbours are listed, so longer bonds may be left out. An element's sites are numbered in the order in which the structure lists them. HSE06 often makes so wide a gap too narrow, by a few tenths of an eV or, in the widest, by over 2 eV, so levels may lie further from one edge or both than is given, and one just inside the true gap may be missed. The edges' error also passes into the formation energies of charged states, and of those with a shallow or localised carrier.", "The remaining notes are on the crystal's structure and ground state.", "The gap in r²SCAN is typically 20 to 30% too narrow, by our tests."], "caution": "Some of these results are doubtful; see the notes after them.", "values": {"host_band_gap_eV": 4.64, "stable_charges": null, "transition_levels": [{"charges": "+1/0", "above_valence_band_eV": null, "below_conduction_band_eV": null}, {"charges": "0/-1", "above_valence_band_eV": null, "below_conduction_band_eV": null}], "formation_energy_with_fermi_level_at_valence_band_top_eV": {"+1": -1.66, "0": null, "-1": 5.91}, "formation_energy_with_fermi_level_in_mid_gap_eV": 0.66, "growth_for_these_energies": {"favours_the_defect": "most", "chemical_potentials_from_elements_at_0_K_eV": {"Ga": 0.0, "Sr": -2.69}, "in_equilibrium_with": ["elemental Ga", "solid SrGa₂O₄ from the Materials Project"]}, "opposite_growth": {"chemical_potentials_from_elements_at_0_K_eV": {"Ga": -4.06, "Sr": -4.87}, "in_equilibrium_with": ["O₂ gas at 1000 K and 1 bar", "solid Sr₂Ga₂O₅ from the Materials Project"], "adds_to_formation_energy_eV": 1.88}, "unpaired_electrons": {"+1": 0, "0": 1, "-1": 0}}, "structure": {"cell": {"a": 6.752, "b": 8.037, "c": 9.721, "alpha": 85.1, "beta": 72.56, "gamma": 74.36}, "sites": [["Sr", "2i", 0.0587, 0.0521, 0.1889], ["Sr", "2i", 0.1855, 0.5684, 0.177], ["Sr", "2i", 0.3132, 0.2148, 0.4605], ["Ga", "2i", 0.2511, 0.7496, 0.4434], ["Ga", "2i", 0.3355, 0.5515, 0.7336], ["Ga", "2i", 0.3906, 0.1709, 0.8006], ["Ga", "2i", 0.4388, 0.8055, 0.919], ["O", "2i", 0.0195, 0.8168, 0.3761], ["O", "2i", 0.206, 0.3734, 0.7632], ["O", "2i", 0.2171, 0.7409, 0.6383], ["O", "2i", 0.2425, 0.0155, 0.8984], ["O", "2i", 0.292, 0.2423, 0.2027], ["O", "2i", 0.3016, 0.6359, 0.9123], ["O", "2i", 0.377, 0.5223, 0.371], ["O", "2i", 0.4104, 0.801, 0.1143], ["O", "2i", 0.4368, 0.8973, 0.3849]], "relaxed_in": "r²SCAN", "starting_structure": "a calculated one from the Materials Project"}, "ground_state": {"method": "r²SCAN", "program": "our DFT code", "energy_above_hull_meV_per_atom": 0, "magnetic_order": "none"}, "notes_on_the_results": {"notes": ["Charges from +1 to −1 were calculated, in a supercell of 96 atoms whose images lie 11.8 Å apart. There, at one mean-value k-point, away from Γ, VASP relaxed 53 defect structures with PBEsol, and then, with r²SCAN, the best at each charge that the defect held. A relaxation stops, often at its first step in the second functional, once it is predicted to gain under 4 meV more in the first or 8 meV in the second, and that gain is counted. One that runs out of steps may have up to 50 meV left. The size correction (after Kumagai and Oba) uses a static permittivity of 8.3 to 10.1 by axis. Each of three sites of Sr had its own search through the charges. The numbers here are for the site Sr3, on which the defect costs least in r²SCAN, to within 0.05 eV, at a charge of 0.", "Aligned by the mean electrostatic potential, HSE06's valence-band top lies 0.77 eV below r²SCAN's, and its conduction-band bottom 0.33 eV above r²SCAN's, whose gap is 3.53 eV with the supercell's settings. Unless it is said below, a deep level stays put while those edges move, so its depth changes by that edge's shift.", "The formation energies and levels are from single points in our DFT code with r²SCAN, at the same k-point, on the structures that VASP relaxed: the perfect cell's and the defect's at charges of +1, 0 and −1, and also as the trapped electron distorts it. The elements' energies are our DFT code's too, as the chemical potentials are. The structures, the spins, the orbitals that decide which states count, the changes in the larger supercell and the relaxation that follows a capture are VASP's. So are r²SCAN's own gap and band edges above. Any other structure's energy is VASP's, plus the two codes' difference at the nearest of those charges.", "With r²SCAN, VASP also relaxed the states that are stable or nearly so in a larger supercell, of 256 atoms whose images lie 15.7 Å apart, and corrected them likewise. That changed their energies by +0.05 eV at +1, +0.06 eV at 0 with the electron trapped and +0.03 eV at −1. The results include those changes, while the structures, the relaxation that follows a capture and any other state's energy are the first cell's. Counting from the valence-band top, the first cell alone gave (+1/0) at 3.44 eV; (0/−1) unsettled at 4.15 eV. Not all of that is settled.", "The charges' crossing (+1/−1) lies 3.78 eV above the valence-band top.", "At a charge of +1, it has 4 O at 1.85 to 2.00 Å, where Sr had 5 O at 2.39 to 2.65 Å (of which 1 O is now 3.43 Å away), and lies 0.7 Å off the site. At a charge of −1, it has 3 O at 2.06 to 2.52 Å, where Sr had 5 O at 2.39 to 2.65 Å (of which 2 O are now 2.99 to 3.19 Å away), and lies 0.3 Å off the site. At a charge of 0 the defect has the localised electron. 44% of its orbital is on one Ga, with 33% in all on three O nearby. The Ga's 4 bonds to O, of 1.85 to 2.00 Å, lengthen by between 0.05 and 0.71 Å. The Ga moves 0.26 Å relative to those neighbours.", "The following capture's numbers are only for information, and aren't settled, since the energy of one of its two charges isn't. At a charge of 0 the defect can capture a hole from the valence-band top, which frees 3.44 eV. The atoms then move, by 5.5 amu^½ Å in mass-weighted distance, and give 1.70 eV to phonons, so the emission peaks at 1.74 eV. Of that relaxation, 0.36 eV is the correction for the cell's size, mostly for the ions' polarisation beyond it. The motion and its forces are only those within the cell. By the forces that set off that motion, the phonons' mean energy is 43 meV, and so the Huang–Rhys factor is 40. That makes the band 0.64 eV wide at half its height in the cold, and 0.77 eV at 300 K. The two states' parabolas cross 0.44 eV up, which is the classical barrier to capture without light. Any error in HSE06's gap passes into these energies.", "The levels on the other sites are only for information, and are from r²SCAN's energies in the first supercell, counted from HSE06's valence-band top. On Sr1 it costs 0.78 eV more in mid-gap, and has (+1/0) at 3.50 eV; (0/−1) at 3.71 eV. On Sr2 it costs 1.10 eV more in mid-gap, and has (+1/−1) at 3.46 eV.", "At a charge of 0 the electron is loosely trapped. In our tests such ones came out up to 1.1 eV deeper than in HSE06, so that charge's energy and levels aren't settled.", "These numbers aren't settled, and are only for information. The charges that came out stable are +1, 0 and −1. With the Fermi level at the valence-band top, the formation energy came out at 1.78 eV at a charge of 0. A localised carrier's energy is from an orbital of the distorted cell without it, and moves with its band edge from r²SCAN to HSE06. Counted from the valence-band top, the runs put the level (+1/0) at 3.44 eV and the level (0/−1) at 4.12 eV.", "O₂ is taken as no richer than at 1000 K and 1 bar, and all else is at 0 K. With the Fermi level less than 1.66 eV above the valence-band top its energy is below zero, so it would form until it had pushed the Fermi level back."]}, "run_times": {"this_property": ["Our DFT code, r²SCAN single point (32 atoms, 24 k-points): 13 s on 4 vCPUs (Intel Xeon 6975P-C).", "Our DFT code, HSE06 single point with band energies (32 atoms, 12 k-points, bands at 7 k-points): 5.2 min on 16 vCPUs (AMD EPYC).", "Our DFT code, r²SCAN single point with band energies (32 atoms, 60 k-points, bands at 4 k-points): 36 s on 4 vCPUs (AMD EPYC 9R45).", "Our DFT code, r²SCAN DFPT Γ-point phonons, permittivity and Born charges with their ground state (32 atoms, 24 k-points, further k-points of its own for the field's response): 2.4 min on 16 vCPUs (AMD EPYC).", "pydefect, finite-size charge corrections, 60 runs: 2 to 5 s each on 4 vCPUs, summing to 2.6 min.", "Our DFT code, r²SCAN single point, 5 runs (96 atoms, 1 k-point): from 46 s to 83 s (spin-polarised) on 4 vCPUs (Intel Xeon), summing to 4.7 min.", "Our DFT code, r²SCAN single point with band energies (32 atoms, 60 k-points, bands at 13 k-points): 1.9 min on 4 vCPUs (Intel Xeon).", "Its runs, timed or not, include those on the perfect crystal, and any on an element, but not those behind its hull of competing phases."]}}